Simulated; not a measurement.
{"formula": "CuCoV4O12", "space_group": "P1", "property": "a calculation that gave no result", "of": {"calculation": "the electrons' response", "settings": {"functional": "hse06"}}, "method": {"name": "the electrons' response in HSE06, for the crystal as relaxed in r²SCAN+U (U = 2.3 eV on Co and 1 eV on V)", "program": "dft"}, "notes": ["The remaining notes are on the crystal's structure and ground state.", "r²SCAN binds monovalent Cu in oxides too weakly against divalent Cu and the metal, by about 0.1 eV for each Cu atom in our test against measurement. So it makes Cu₂O unstable against CuO and Cu, though the real one is stable.", "r²SCAN+U can choose the wrong magnetic order, or give one to a crystal that really has none.", "With a U, an order of the d orbitals can distort a crystal far more than it really does."], "caution": "The crystal's structure or ground state is in some doubt; see the notes after the results.", "structure": {"cell": {"a": 5.845, "b": 6.562, "c": 6.577, "alpha": 83.76, "beta": 76.05, "gamma": 75.6}, "sites": [["Cu", "1a", 0, 0, 0], ["Co", "1a", 0.5035, 0.8359, 0.1631], ["V", "1a", 0.0143, 0.5289, 0.8769], ["V", "1a", 0.4853, 0.3073, 0.2942], ["V", "1a", 0.5182, 0.7083, 0.6917], ["V", "1a", 0.9916, 0.1203, 0.4715], ["O", "1a", 0.023, 0.2927, 0.9972], ["O", "1a", 0.1, 0.9509, 0.2739], ["O", "1a", 0.1917, 0.2873, 0.4383], ["O", "1a", 0.3063, 0.5448, 0.7362], ["O", "1a", 0.4227, 0.8832, 0.8756], ["O", "1a", 0.4676, 0.5412, 0.1719], ["O", "1a", 0.5276, 0.833, 0.4597], ["O", "1a", 0.5855, 0.1239, 0.1181], ["O", "1a", 0.6995, 0.2656, 0.4555], ["O", "1a", 0.8141, 0.5635, 0.7085], ["O", "1a", 0.9012, 0.7262, 0.0472], ["O", "1a", 0.983, 0.9986, 0.7068]], "relaxed_in": "r²SCAN+U (U = 2.3 eV on Co and 1 eV on V)", "starting_structure": "a calculated one from the Alexandria database"}, "ground_state": {"method": "r²SCAN+U", "program": "dft", "energy_above_hull_meV_per_atom": 9, "magnetic_order": "antiferromagnetic", "kind_of_order_is_decided_in_this_method": false}, "notes_on_the_results": {"notes": ["It was stopped before it finished.", "The remaining notes are on the crystal's structure and ground state.", "The crystal's structure is within 0.1 Å of space group C2.", "The crystal's relaxation began in space group C2 with 18 atoms in the primitive cell, and didn't keep that symmetry.", "The magnetic order is undecided, since the lowest states are too close to rank with confidence.", "The gap depends on the order: in r²SCAN+U and on the same k-points, another state, with a net moment of 4.0 μB per formula unit, has a gap that is 0.08 eV narrower.", "The crystal has moments on Cu, which has no U, and in our tests on such compounds the gap in r²SCAN+U was typically a third of HSE06's."]}, "run_times": {"this_calculation": ["HSE06 single point, unfinished (36 atoms, 24 k-points, spin-polarised): 5.0 h on 16 vCPUs (Intel Xeon)."]}}